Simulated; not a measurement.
{"film": "hydrogenated amorphous carbon (a-C:H) with 36% H", "guest": "Pd", "method": "Plane-wave PAW DFT in our DFT code, at Γ, in fixed periodic cells with one added atom of the guest. Many starts were proposed by a learned potential, and r²SCAN found every structure here, with a cutoff of 330 eV, coarse grids and a held total spin. Energies are single points at those structures, with a free spin and the program's search for lower electronic states, in r²SCAN, r²SCAN+rVV10 and PBEsol at 570 eV, and in HSE06 and DD-PBE0 at 510 eV. (The cutoffs are smooth, and the program's warnings quote their upper ends, 10% higher.) Another method may prefer another site, spin or path than r²SCAN's. DD-PBE0 is PBE0 with 1/ε∞ of exact exchange, here 0.27. A full shell with a wide gap was tested for a magnetic state only in r²SCAN. There is no spin–orbit coupling, and no thermal or zero-point term. A cell's highest filled and lowest empty Kohn–Sham levels are given where they lie at the guest, shifted for its images, which can put them outside the gap.", "cells": "The film is modelled by 5 periodic cells, with no surface, which were chosen from 12 for a low energy and a wide gap. Each was built from chosen groups, with no dangling bond, by Wooten, Winer and Weaire's bond switching on our own rough springs, at a chosen 1.75 g/cm³, so its chemistry is assumed, and a deposited film has more defects. The learned potential PET-MAD-S 1.6 then relaxed each, with or without a brief anneal, and kept whichever of 20 or more local disturbances lowered it, and r²SCAN+rVV10 relaxed it to zero stress. This record uses 2 of them.", "check_against_measurements": "We found no measured energy of solution or charge level to check these against. Ten ions' bonds in silica, two silicate glasses and As₂Se₃ were a mean of 3.7% from those in X-ray absorption, and mostly too long, which missed our mark of 3%. The measured ions have compensating charges nearby, which these lack, and six are in a glass of another composition.", "known_errors": "Cells scatter by a median 0.14 eV, and in 10 trials another seed's first search moved the stablest energy by a mean of 0.15 eV (each about 6% of a typical one), and at worst by 0.65 eV. In cells four times as large, 9 energies at charge +1 moved by a mean of 0.02 eV (about 1%), 16 at +2 by 0.10 eV (2%), and 10 at higher charges by 0.25 eV (5%), and at worst by 0.53 eV. About a tenth of charged sites have a potential that is centred away from the guest, and can be further off. VASP's r²SCAN, at the same structures, differed from 21 energies of solution by a mean of 0.04 eV (1.5%). A search twice as hard found a site over 0.1 eV lower for 16 of 81 charges, and ended that much higher for 3. Real films have rarer and deeper sites, and other defects, than a few small cells do, and their density may differ.", "film_alone": {"atoms_in_a_cell": {"C": 96, "H": 54}, "density_g_per_cm3": 1.75, "r²SCAN_permittivity_at_Γ_as_a_median_of_three_cells": {"static": 3.82, "optical": 3.73}, "gap_at_Γ_eV": {"r²SCAN": 2.42, "r²SCAN+rVV10": 2.41, "PBEsol": 2.22, "HSE06": 3.15, "DD-PBE0": 4.03}}, "definitions": "An energy of solution is that of moving one atom from its own crystal (fcc Pd, relaxed in each semilocal method on a dense mesh), or from the vacuum, to the lowest site found in a cell. Any electrons go to or from the middle of that method's gap. A real contact sets another Fermi level, and each eV higher adds the charge × 1 eV, so a negative energy needn't mean that the metal dissolves. A charge is the whole cell's, and needn't be the guest's oxidation state. Its images are corrected by Kumagai and Oba's scheme. Charges from −1 to +2 were tried. A learned potential relaxed over 100 starts in a cell, in its voids and its bonds, and at each charge r²SCAN relaxed the lowest few and some others. In cell 1 r²SCAN also started from low sites found there for Pt. The guest replaces no atom, so a slow reaction with the film could end lower. A charge has values only if r²SCAN leaves no loose electron, hole or spin in the film in at least half of the cells, though the film's own bonds may take up or give a pair of electrons. A level under 0 or over the gap lies in a band. Two of the film's atoms count as bonded up to 0.33 Å over their covalent radii's sum, unless both are Si, Ge, B or P and they share two or more N, O or C neighbours. A bond is listed as broken or made only if their distance also changes by over 0.5 Å, and a metal's contacts with metals, Si or Ge aren't listed.", "stablest_charge_at_mid-gap": {"r²SCAN": "0", "r²SCAN+rVV10": "0", "PBEsol": "0", "HSE06": "0", "DD-PBE0": "0"}, "its_mean_energy_of_solution_eV": {"from_its_crystal": {"r²SCAN": 0.87, "r²SCAN+rVV10": 0.8, "PBEsol": 0.79}, "from_the_free_atom": {"r²SCAN": -3.23, "r²SCAN+rVV10": -3.64, "PBEsol": -3.65, "HSE06": -2.34, "DD-PBE0": -2.3}}, "references'_moments_μB": {"an_atom_of_its_crystal": {"r²SCAN": 0.4, "r²SCAN+rVV10": 0.4, "PBEsol": 0.2}}, "mean_charge_levels_over_the_valence_edge_eV": {"r²SCAN": {"+2/+1": -1.29, "+1/0": -0.23}, "r²SCAN+rVV10": {"+2/+1": -1.3, "+1/0": -0.23, "0/−1": 2.97}, "PBEsol": {"+2/+1": -1.35, "+1/0": -0.28, "0/−1": 2.87}, "HSE06": {"+2/+1": -0.97, "+1/0": 0.02, "0/−1": 3.62}, "DD-PBE0": {"+2/+1": -0.55, "+1/0": 0.43, "0/−1": 4.09}}, "methods_agree_on": {"the_stablest_charge": true, "the_sign_from_its_crystal": true, "the_sign_from_the_free_atom": true}, "by_charge": {"−1": {"mean_from_its_crystal_eV": {"r²SCAN+rVV10": 2.57, "PBEsol": 2.55}, "mean_from_the_free_atom_eV": {"r²SCAN+rVV10": -1.87, "PBEsol": -1.89, "HSE06": -0.3, "DD-PBE0": -0.23}, "r²SCAN_lowest_sites": {"cell 1": {"charge_correction_in_that_eV": 0.47, "film's_bonds_changed": {"broken": {"C–H": 1}}, "neighbours_Å": "H 1.64, C 2.04, H 2.07, C 2.19", "guest's_Bader_charge_e": 0.19, "cell's_moment_μB": 1.0, "guest's_Hirshfeld_moment_μB": 0.18}, "cell 2": {"from_its_crystal_eV": 2.17, "charge_correction_in_that_eV": 0.48, "film's_bonds_changed": "none", "neighbours_Å": "H 2.00, C 2.14, C 2.15, C 2.18, C 2.21, C 2.65", "guest's_Bader_charge_e": 0.17, "cell's_moment_μB": 1.0, "guest's_Hirshfeld_moment_μB": 0.16, "atoms_within_3.6_Å_of_the_guest_xyz": "H -0.96 -0.78 1.57; C 0.75 1.21 -1.59; C 0.87 1.94 -0.35; C 1.13 -1.77 0.60; C -0.03 -2.21 -0.10; H -2.24 -0.57 -0.56; C 2.48 -0.28 -0.89; C 1.76 0.26 -2.06; C -1.18 -1.79 1.96; C 2.86 0.63 0.03; C 2.34 -1.80 -0.38; C 0.41 -2.60 -1.42; H -0.86 -0.30 -2.86; C -1.16 -2.72 0.77; C 2.31 2.05 0.18; C -0.25 1.74 -2.59; C -1.47 2.68 -0.69; C -0.10 3.14 -0.24; H 0.00 2.62 1.78; C -2.80 -1.49 -0.75; C -1.55 2.17 -1.92; C 1.30 -2.24 2.04; H -3.04 0.12 1.41; C 1.76 -2.57 -1.54; C 3.26 0.18 1.30; H -2.10 0.31 2.83; H -0.26 -2.75 -2.25; C -0.01 -2.09 2.90; C -0.78 0.61 -3.46"}}}, "0": {"mean_from_its_crystal_eV": {"r²SCAN": 0.87, "r²SCAN+rVV10": 0.8, "PBEsol": 0.79}, "mean_from_the_free_atom_eV": {"r²SCAN": -3.23, "r²SCAN+rVV10": -3.64, "PBEsol": -3.65, "HSE06": -2.34, "DD-PBE0": -2.3}, "r²SCAN_lowest_sites": {"cell 1": {"from_its_crystal_eV": 0.8, "film's_bonds_changed": "none", "neighbours_Å": "C 2.06, C 2.14, C 2.14, C 2.21", "guest's_Bader_charge_e": 0.2, "cell's_moment_μB": 0, "atoms_within_3.6_Å_of_the_guest_xyz": "C 0.22 -1.92 0.71; C 0.49 0.29 -2.06; C 1.08 -0.90 -1.62; C -0.61 -1.32 1.66; H 0.88 2.27 0.42; H 1.27 -2.02 0.99; H 1.10 1.16 -2.22; H -1.68 -1.50 1.57; H -1.68 2.28 0.18; C 0.22 -2.13 -1.89; C -0.16 -2.84 -0.48; C -0.71 0.04 -2.97; H 1.01 -0.69 2.82; C 2.56 -1.09 -1.39; C -0.06 -0.91 3.00; H 2.72 -1.57 -0.43; H -2.24 0.29 2.34; C -2.72 -0.38 -1.73; C -2.05 0.60 -2.54; C -0.94 -1.53 -2.81; H 3.06 -0.12 -1.32; C -2.21 -1.61 -1.99; H 0.38 2.66 2.06; C 0.74 3.10 1.13; H -0.07 1.23 3.30"}, "cell 2": {"from_its_crystal_eV": 0.93, "film's_bonds_changed": "none", "neighbours_Å": "H 1.98, C 2.14, C 2.21, C 2.21, C 2.23, C 2.68", "guest's_Bader_charge_e": 0.22, "cell's_moment_μB": 0, "atoms_within_3.6_Å_of_the_guest_xyz": "H -0.95 -0.75 1.56; C 0.78 1.23 -1.57; C 1.15 -1.79 0.58; C 0.91 1.98 -0.38; C 0.01 -2.23 -0.10; H -2.23 -0.55 -0.56; C 2.51 -0.28 -0.88; C 1.80 0.26 -2.05; C -1.15 -1.78 1.95; C 2.88 0.63 0.04; H -0.84 -0.31 -2.85; C 0.44 -2.58 -1.44; C 2.37 -1.80 -0.38; C -1.13 -2.72 0.77; C 2.33 2.05 0.19; C -0.23 1.73 -2.57; C -1.45 2.69 -0.68; C -0.07 3.15 -0.24; H 0.03 2.64 1.79; C -2.77 -1.48 -0.76; C -1.53 2.16 -1.89; C 1.32 -2.21 2.04; H -3.02 0.14 1.41; C 1.79 -2.54 -1.56; H -2.08 0.32 2.84; C 3.28 0.18 1.31; C 0.02 -2.07 2.90; H -0.23 -2.75 -2.27; C -0.76 0.60 -3.44"}}}, "+1": {"mean_from_its_crystal_eV": {"r²SCAN": 2.31, "r²SCAN+rVV10": 2.24, "PBEsol": 2.18}, "mean_from_the_free_atom_eV": {"r²SCAN": -1.79, "r²SCAN+rVV10": -2.2, "PBEsol": -2.26, "HSE06": -0.78, "DD-PBE0": -0.72}, "r²SCAN_lowest_sites": {"cell 1": {"from_its_crystal_eV": 2.46, "charge_correction_in_that_eV": 0.31, "film's_bonds_changed": "none", "neighbours_Å": "C 2.07, C 2.15, C 2.16, C 2.21", "guest's_Bader_charge_e": 0.25, "cell's_moment_μB": 1.0, "guest's_Hirshfeld_moment_μB": 0.13, "atoms_within_3.6_Å_of_the_guest_xyz": "C 0.26 -1.92 0.72; C 0.54 0.30 -2.05; C 1.14 -0.88 -1.61; C -0.57 -1.32 1.67; H 0.95 2.29 0.40; H 1.31 -2.00 1.01; H -1.64 -1.50 1.60; H 1.15 1.19 -2.20; H -1.62 2.30 0.19; C 0.28 -2.12 -1.88; C -0.11 -2.82 -0.47; C -0.66 0.07 -2.96; H 1.05 -0.68 2.81; C -0.01 -0.90 3.00; C 2.61 -1.08 -1.37; H 2.75 -1.57 -0.41; C -2.68 -0.33 -1.73; H -2.19 0.31 2.35; C -1.98 0.62 -2.52; C -0.88 -1.50 -2.80; C -2.13 -1.60 -1.98; H 3.10 -0.11 -1.30; H 0.44 2.65 2.05; C 0.80 3.11 1.13; H -0.02 1.24 3.31"}, "cell 2": {"from_its_crystal_eV": 2.16, "charge_correction_in_that_eV": 0.4, "film's_bonds_changed": "none", "neighbours_Å": "H 2.06, C 2.15, C 2.20, C 2.21, C 2.24, C 2.26", "guest's_Bader_charge_e": 0.35, "cell's_moment_μB": 1.0, "guest's_Hirshfeld_moment_μB": 0.27}}}, "+2": {"mean_from_its_crystal_eV": {"r²SCAN": 4.81, "r²SCAN+rVV10": 4.74, "PBEsol": 4.64}, "mean_from_the_free_atom_eV": {"r²SCAN": 0.72, "r²SCAN+rVV10": 0.3, "PBEsol": 0.2, "HSE06": 1.77, "DD-PBE0": 1.84}, "r²SCAN_lowest_sites": {"cell 1": {"from_its_crystal_eV": 5.03, "charge_correction_in_that_eV": 1.3, "film's_bonds_changed": "none", "neighbours_Å": "C 2.14, C 2.15, C 2.27, C 2.34", "guest's_Bader_charge_e": 0.39, "cell's_moment_μB": 0.0, "guest's_Hirshfeld_moment_μB": 0.46}, "cell 2": {"from_its_crystal_eV": 4.6, "charge_correction_in_that_eV": 1.64, "film's_bonds_changed": "none", "neighbours_Å": "H 2.07, C 2.12, C 2.15, C 2.22, C 2.23, C 2.27", "guest's_Bader_charge_e": 0.42, "cell's_moment_μB": 0, "atoms_within_3.6_Å_of_the_guest_xyz": "H -1.24 -0.68 1.51; C 1.93 -0.30 -0.83; C 0.87 -1.88 0.59; C 0.60 2.09 -0.45; C 0.50 1.39 -1.67; C -0.28 -2.25 -0.11; C 2.42 0.65 0.11; C 1.46 0.31 -2.10; H -2.49 -0.48 -0.61; C 2.04 -1.83 -0.39; C 1.99 2.09 0.18; C -1.46 -1.70 1.91; C 0.12 -2.56 -1.47; H -1.17 -0.23 -2.88; C -1.45 -2.66 0.75; C 1.02 -2.18 2.06; H -0.30 2.69 1.76; C 2.96 0.23 1.28; C -0.56 1.83 -2.62; C -0.39 3.23 -0.27; C 1.47 -2.54 -1.58; C -1.77 2.76 -0.71; C -3.04 -1.41 -0.80; C -1.85 2.23 -1.93; C -0.29 -2.00 2.87; H -0.57 -2.69 -2.29"}}}}, "doubts": ["Some of these results are doubtful; see the notes after them."], "notes_on_the_results": {"doubts": ["At charge −1 in cell 1, the film ends 1.02 eV lower in r²SCAN once the guest is taken out again, and that gain isn't counted.", "At charge +1 in cell 1, in r²SCAN, r²SCAN+rVV10, PBEsol, HSE06 and DD-PBE0, a hole lies in the film, or in a new bond between its anions.", "At charge +2 in cell 1, in r²SCAN, r²SCAN+rVV10, PBEsol, HSE06 and DD-PBE0, a hole lies in the film, or in a new bond between its anions.", "At charge +2 in cell 1, the state in r²SCAN, r²SCAN+rVV10, PBEsol, HSE06 and DD-PBE0 has a moment of about 0 μB, but the structure was found with 2."]}, "run_times": ["the guest's starting places, by geometry alone, 2 runs: 14 to 19 s each on 4 vCPUs (AMD EPYC 9755).", "relaxations with a learned potential, and not DFT, 16 runs (151 atoms): 3 to 28 s each on one shared H100.", "relaxations at each charge, in r²SCAN at the searches' cutoff, in our DFT code, 2 runs (151 atoms): 87 to 181 s each on one H100.", "relaxations at each charge, in r²SCAN at the searches' cutoff, in our DFT code, 4 runs (151 atoms): 58 to 236 s each on 4 vCPUs (AMD EPYC 9755).", "single points in r²SCAN, then r²SCAN+rVV10, then PBEsol, with the search for lower states, in our DFT code, 10 runs (150 to 151 atoms): 64 to 313 s each on 8 vCPUs (AMD EPYC, AMD EPYC 9755).", "single points in HSE06, then DD-PBE0, with the search for lower states, in our DFT code, 2 runs (150 atoms): 14 s each on one H200.", "relaxations of the film with the guest taken out, in r²SCAN at the searches' cutoff, in our DFT code, 2 runs (150 atoms): 243 to 311 s each on 4 vCPUs (AMD EPYC 9755).", "single points in r²SCAN, with the search for lower states, in our DFT code (150 atoms): 87 s on 8 vCPUs (AMD EPYC 9755).", "single points in HSE06, then DD-PBE0, with the search for lower states, in our DFT code, 8 runs (151 atoms): 22 to 27 s each on one H100.", "the free atom in r²SCAN, in our DFT code (1 atoms): 465 s on 8 vCPUs (AMD EPYC).", "the free atom in r²SCAN+rVV10, in our DFT code (1 atoms): 400 s on 8 vCPUs (AMD EPYC).", "the free atom in PBEsol, in our DFT code (1 atoms): 123 s on 8 vCPUs (AMD EPYC).", "the free atom in HSE06, in our DFT code (1 atoms): 120 s on 8 vCPUs (AMD EPYC).", "the free atom in DD-PBE0, in our DFT code (1 atoms): 141 s on 8 vCPUs (AMD EPYC 9755).", "the guest's own crystal, relaxed in r²SCAN, in our DFT code (1 atoms): 10 s on 8 vCPUs (AMD EPYC).", "the guest's own crystal, relaxed in r²SCAN+rVV10, in our DFT code (1 atoms): 13 s on 8 vCPUs (AMD EPYC).", "the guest's own crystal, relaxed in PBEsol, in our DFT code (1 atoms): 11 s on 8 vCPUs (AMD EPYC)."]}